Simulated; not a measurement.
{"formula": "Hg3CdSe4", "space_group": "Pmn2_1", "property": "shifts of the vibrations at Γ with pressure", "method": {"name": "harmonic modes at Γ, from force constants by displacements in r²SCAN+rVV10, in cells with 2% less and more volume, with the shape and atoms relaxed", "program": "The DFT code, with our own scripts for the modes and their slopes", "known_error": "In our only test on a metal, Sb, the slope was nearly twice the measured one, while in 14 insulators without moments, half of 62 measured slopes, all under 10 cm⁻¹ per GPa, were met within 0.4."}, "notes": ["A Grüneisen parameter is −d ln ν/d ln V, and a slope is that times the frequency over the bulk modulus, both at zero pressure and 0 K.", "Under 50 cm⁻¹ neither a Grüneisen parameter nor a slope counts as a value, since a small error in the forces can change them much.", "In our tests, two codes' Grüneisen parameters differed by up to 0.15 for lines above 170 cm⁻¹, and mostly by up to 0.4 for those from 90 to 150, and none under 90 was compared. For a line near 90 cm⁻¹ that pressure softens fast, they were −5.9 and −4.4.", "In our tests on 20 non-magnetic metals in r²SCAN, 1.5 times the k-points along each axis changed the highest line's Grüneisen parameter by 3% or less in 18, and by 10 and 14% in the other two.", "The k-points can move a metal's low modes far: in our tests a denser mesh raised one by half in one metal, and made a large imaginary one real in another.", "The values leave out spin–orbit coupling."], "caution": "Some of these results are doubtful; see the notes after them.", "structure": {"cell": {"a": 8.668, "b": 7.508, "c": 7.099}, "sites": [["Hg", "2a", 0, 0.1659, 0], ["Hg", "4b", 0.2498, 0.333, 0.4986], ["Cd", "2a", 0, 0.8332, 0.5004], ["Se", "2a", 0, 0.1648, 0.6243], ["Se", "2a", 0, 0.8325, 0.1273], ["Se", "4b", 0.249, 0.6671, 0.6234]], "relaxed_in": "r²SCAN+rVV10", "starting_structure": "a calculated one from the Alexandria database"}, "values": {"highest_mode_slope_cm-1_per_GPa": 6.1, "highest_mode_gruneisen_parameter": 1.72, "least_gruneisen_parameter_of_modes_from_50_cm-1": 0.9, "modes": [{"frequency_cm-1": 13, "symmetry": "B1", "allowed_in": "Raman and infrared", "gruneisen_parameter": null, "slope_cm-1_per_GPa": null, "kinetic_energy_and_motion": "Hg 77%, Se 15%"}, {"frequency_cm-1": 16, "symmetry": "A2", "allowed_in": "Raman", "gruneisen_parameter": null, "slope_cm-1_per_GPa": null, "kinetic_energy_and_motion": "Hg 81%, Se 19%"}, {"frequency_cm-1": 16, "symmetry": "A2", "allowed_in": "Raman", "gruneisen_parameter": null, "slope_cm-1_per_GPa": null, "kinetic_energy_and_motion": "Hg 81%, Se 16%"}, {"frequency_cm-1": 17, "symmetry": "A1", "allowed_in": "Raman and infrared", "gruneisen_parameter": null, "slope_cm-1_per_GPa": null, "kinetic_energy_and_motion": "Hg 79%, Se 18%"}, {"frequency_cm-1": 23, "symmetry": "B1", "allowed_in": "Raman and infrared", "gruneisen_parameter": null, "slope_cm-1_per_GPa": null, "kinetic_energy_and_motion": "Hg 86%"}, {"frequency_cm-1": 24, "symmetry": "A1", "allowed_in": "Raman and infrared", "gruneisen_parameter": null, "slope_cm-1_per_GPa": null, "kinetic_energy_and_motion": "Hg 83%"}, {"frequency_cm-1": 25, "symmetry": "A2", "allowed_in": "Raman", "gruneisen_parameter": null, "slope_cm-1_per_GPa": null, "kinetic_energy_and_motion": "Hg 78%, Se 16%"}, {"frequency_cm-1": 26, "symmetry": "B2", "allowed_in": "Raman and infrared", "gruneisen_parameter": null, "slope_cm-1_per_GPa": null, "kinetic_energy_and_motion": "Hg 81%"}, {"frequency_cm-1": 28, "symmetry": "A2", "allowed_in": "Raman", "gruneisen_parameter": null, "slope_cm-1_per_GPa": null, "kinetic_energy_and_motion": "Hg 56%, Cd 23%, Se 21%"}, {"frequency_cm-1": 31, "symmetry": "B2", "allowed_in": "Raman and infrared", "gruneisen_parameter": null, "slope_cm-1_per_GPa": null, "kinetic_energy_and_motion": "Hg 66%, Cd 17%, Se 17%"}, {"frequency_cm-1": 34, "symmetry": "A1", "allowed_in": "Raman and infrared", "gruneisen_parameter": null, "slope_cm-1_per_GPa": null, "kinetic_energy_and_motion": "Hg 48%, Cd 33%, Se 19%"}, {"frequency_cm-1": 35, "symmetry": "B1", "allowed_in": "Raman and infrared", "gruneisen_parameter": null, "slope_cm-1_per_GPa": null, "kinetic_energy_and_motion": "Hg 61%, Cd 20%, Se 19%"}, {"frequency_cm-1": 38, "symmetry": "A1", "allowed_in": "Raman and infrared", "gruneisen_parameter": null, "slope_cm-1_per_GPa": null, "kinetic_energy_and_motion": "Hg 47%, Cd 32%, Se 21%"}, {"frequency_cm-1": 38, "symmetry": "B2", "allowed_in": "Raman and infrared", "gruneisen_parameter": null, "slope_cm-1_per_GPa": null, "kinetic_energy_and_motion": "Hg 43%, Cd 34%, Se 22%"}, {"frequency_cm-1": 79, "symmetry": "B2", "allowed_in": "Raman and infrared", "gruneisen_parameter": 1.2, "slope_cm-1_per_GPa": 1.8, "kinetic_energy_and_motion": "Hg 89%"}, {"frequency_cm-1": 88, "symmetry": "A2", "allowed_in": "Raman", "gruneisen_parameter": 1.1, "slope_cm-1_per_GPa": 1.9, "kinetic_energy_and_motion": "Hg 46%, Cd 34%, Se 19%"}, {"frequency_cm-1": 90, "symmetry": "B2", "allowed_in": "Raman and infrared", "gruneisen_parameter": 1.0, "slope_cm-1_per_GPa": 1.8, "kinetic_energy_and_motion": "Hg 53%, Cd 30%, Se 17%"}, {"frequency_cm-1": 96, "symmetry": "B2", "allowed_in": "Raman and infrared", "gruneisen_parameter": 0.9, "slope_cm-1_per_GPa": 1.7, "kinetic_energy_and_motion": "Hg 52%, Cd 35%"}, {"frequency_cm-1": 97, "symmetry": "A1", "allowed_in": "Raman and infrared", "gruneisen_parameter": 1.6, "slope_cm-1_per_GPa": 2.8, "kinetic_energy_and_motion": "Hg 69%, Cd 24%"}, {"frequency_cm-1": 98, "symmetry": "B1", "allowed_in": "Raman and infrared", "gruneisen_parameter": 1.4, "slope_cm-1_per_GPa": 2.6, "kinetic_energy_and_motion": "Hg 68%, Cd 25%"}, {"frequency_cm-1": 101, "symmetry": "A1", "allowed_in": "Raman and infrared", "gruneisen_parameter": 1.4, "slope_cm-1_per_GPa": 2.6, "kinetic_energy_and_motion": "Hg 66%, Cd 28%"}, {"frequency_cm-1": 135, "symmetry": "A1", "allowed_in": "Raman and infrared", "gruneisen_parameter": 2.3, "slope_cm-1_per_GPa": 5.8, "kinetic_energy_and_motion": "Se 66%, Cd 17%, Hg 17%; stretches Hg–Se"}, {"frequency_cm-1": 138, "symmetry": "B1", "allowed_in": "Raman and infrared", "gruneisen_parameter": 2.0, "slope_cm-1_per_GPa": 5.2, "kinetic_energy_and_motion": "Se 69%, Hg 19%; stretches Hg–Se"}, {"frequency_cm-1": 138, "symmetry": "B2", "allowed_in": "Raman and infrared", "gruneisen_parameter": 2.0, "slope_cm-1_per_GPa": 5.3, "kinetic_energy_and_motion": "Se 71%, Hg 18%; stretches Hg–Se"}, {"frequency_cm-1": 145, "symmetry": "A2", "allowed_in": "Raman", "gruneisen_parameter": 2.1, "slope_cm-1_per_GPa": 5.8, "kinetic_energy_and_motion": "Se 81%, Hg 19%; stretches Hg–Se"}, {"frequency_cm-1": 148, "symmetry": "A1", "allowed_in": "Raman and infrared", "gruneisen_parameter": 2.1, "slope_cm-1_per_GPa": 5.7, "kinetic_energy_and_motion": "Se 81%, Hg 16%; stretches Hg–Se"}, {"frequency_cm-1": 152, "symmetry": "A2", "allowed_in": "Raman", "gruneisen_parameter": 2.1, "slope_cm-1_per_GPa": 5.9, "kinetic_energy_and_motion": "Se 85%; stretches Hg–Se"}, {"frequency_cm-1": 156, "symmetry": "B2", "allowed_in": "Raman and infrared", "gruneisen_parameter": 2.1, "slope_cm-1_per_GPa": 6.1, "kinetic_energy_and_motion": "Se 82%; stretches Hg–Se"}, {"frequency_cm-1": 159, "symmetry": "B1", "allowed_in": "Raman and infrared", "gruneisen_parameter": 1.8, "slope_cm-1_per_GPa": 5.2, "kinetic_energy_and_motion": "Se 93%; stretches Hg–Se"}, {"frequency_cm-1": 160, "symmetry": "A2", "allowed_in": "Raman", "gruneisen_parameter": 2.0, "slope_cm-1_per_GPa": 5.9, "kinetic_energy_and_motion": "Se 82%; stretches Hg–Se"}, {"frequency_cm-1": 162, "symmetry": "B2", "allowed_in": "Raman and infrared", "gruneisen_parameter": 1.8, "slope_cm-1_per_GPa": 5.4, "kinetic_energy_and_motion": "Se 87%; stretches Hg–Se"}, {"frequency_cm-1": 164, "symmetry": "A1", "allowed_in": "Raman and infrared", "gruneisen_parameter": 1.6, "slope_cm-1_per_GPa": 4.8, "kinetic_energy_and_motion": "Se 97%"}, {"frequency_cm-1": 165, "symmetry": "B1", "allowed_in": "Raman and infrared", "gruneisen_parameter": 1.8, "slope_cm-1_per_GPa": 5.5, "kinetic_energy_and_motion": "Se 91%; stretches Hg–Se"}, {"frequency_cm-1": 165, "symmetry": "A1", "allowed_in": "Raman and infrared", "gruneisen_parameter": 1.7, "slope_cm-1_per_GPa": 5.2, "kinetic_energy_and_motion": "Se 96%; stretches Hg–Se"}, {"frequency_cm-1": 169, "symmetry": "B2", "allowed_in": "Raman and infrared", "gruneisen_parameter": 1.7, "slope_cm-1_per_GPa": 5.5, "kinetic_energy_and_motion": "Se 87%; stretches Hg–Se"}, {"frequency_cm-1": 173, "symmetry": "B1", "allowed_in": "Raman and infrared", "gruneisen_parameter": 1.84, "slope_cm-1_per_GPa": 6.0, "kinetic_energy_and_motion": "Se 84%; stretches Hg–Se"}, {"frequency_cm-1": 173, "symmetry": "A1", "allowed_in": "Raman and infrared", "gruneisen_parameter": 1.74, "slope_cm-1_per_GPa": 5.7, "kinetic_energy_and_motion": "Se 84%; stretches Hg–Se and Cd–Se"}, {"frequency_cm-1": 175, "symmetry": "A2", "allowed_in": "Raman", "gruneisen_parameter": 1.61, "slope_cm-1_per_GPa": 5.3, "kinetic_energy_and_motion": "Se 77%, Cd 20%"}, {"frequency_cm-1": 178, "symmetry": "B2", "allowed_in": "Raman and infrared", "gruneisen_parameter": 1.65, "slope_cm-1_per_GPa": 5.5, "kinetic_energy_and_motion": "Se 86%; stretches Cd–Se and Hg–Se"}, {"frequency_cm-1": 181, "symmetry": "B1", "allowed_in": "Raman and infrared", "gruneisen_parameter": 1.91, "slope_cm-1_per_GPa": 6.5, "kinetic_energy_and_motion": "Se 79%, Cd 17%; stretches Cd–Se and Hg–Se"}, {"frequency_cm-1": 182, "symmetry": "A2", "allowed_in": "Raman", "gruneisen_parameter": 1.8, "slope_cm-1_per_GPa": 6.1, "kinetic_energy_and_motion": "Se 85%; stretches Hg–Se"}, {"frequency_cm-1": 184, "symmetry": "B2", "allowed_in": "Raman and infrared", "gruneisen_parameter": 1.78, "slope_cm-1_per_GPa": 6.2, "kinetic_energy_and_motion": "Se 85%; stretches Cd–Se and Hg–Se"}, {"frequency_cm-1": 184, "symmetry": "A1", "allowed_in": "Raman and infrared", "gruneisen_parameter": 1.87, "slope_cm-1_per_GPa": 6.5, "kinetic_energy_and_motion": "Se 79%, Cd 17%; stretches Cd–Se and Hg–Se"}, {"frequency_cm-1": 189, "symmetry": "A1", "allowed_in": "Raman and infrared", "gruneisen_parameter": 1.82, "slope_cm-1_per_GPa": 6.5, "kinetic_energy_and_motion": "Se 82%; stretches Cd–Se and Hg–Se"}, {"frequency_cm-1": 190, "symmetry": "B2", "allowed_in": "Raman and infrared", "gruneisen_parameter": 1.72, "slope_cm-1_per_GPa": 6.1, "kinetic_energy_and_motion": "Se 79%, Cd 19%; stretches Cd–Se"}], "bulk_modulus_GPa": 53, "percent_change_of_axes_for_1_percent_of_volume": {"a": 0.34, "b": 0.35, "c": 0.31}}, "ground_state": {"method": "r²SCAN+rVV10", "program": "dft", "energy_above_hull_meV_per_atom": 25, "magnetic_order": "none"}, "notes_on_the_results": {"notes": ["If it's really a metal, free electrons largely hide the infrared lines.", "The lowest frequency is too near zero to tell whether the crystal would distort, since for such a vibration a real one under 20 cm⁻¹ can't be told from an imaginary one.", "In its harmonic spectrum, by frozen waves, a mode at Γ or on the zone's boundary is too soft, beside the calculation's noise, to be sure of its frequency or that it's real.", "The remaining notes are on the crystal's structure and ground state.", "The ground state's bands, in r²SCAN+rVV10, touch or overlap only slightly, and that functional can close a real gap."]}, "run_times": {"this_property": ["r²SCAN+rVV10 relaxation in a fixed cell, 6 runs (16 atoms, 200 k-points): from 32 s (1 step) to 76 s (4 steps) on 16 vCPUs (AMD EPYC), summing to 5.7 min.", "r²SCAN+rVV10 finite-difference Γ-point phonons with their ground state, 3 runs (16 atoms, 200 k-points): 26 to 42 min each on 16 vCPUs, summing to 97 min.", "Together these used 27 vCPU-hours."]}}